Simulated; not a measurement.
{"material": "amorphous Sc₀.₇La₀.₃O₁.₅ on monolayer WS₂", "family": "amorphous insulators on monolayer channels", "design": {"channel": "WS2", "host": "Sc", "guest": "La", "share": 0.3, "nitrogen": 0}, "what": "one periodic stack of amorphous Sc₀.₇La₀.₃O₁.₅ and monolayer WS₂, with two interfaces", "formula": "La13Sc31W12H8O70S24", "method": "A stack is periodic, with one perfect trigonal prismatic sheet of 12 formula units between the two faces of a film of the insulator. The film was melted and quenched alone by the learned potential PET-MAD, with every mass set to 25 u, and four hydrogens on each face, which extra anions balance (two H₂O in an oxide). Restraints kept it within 21 Å, the anions apart, and each hydrogen on an anion near its face. That potential, with D3's dispersion, laid the sheet on the film and set the stack's height. Then r²SCAN+rVV10 relaxed its atoms for up to about eight steps at Γ, and r²SCAN at one other k-point lined up the sheet and the film's middle by the potentials at their atoms. The insulator's edges are medians over 6 cells of the glass alone, which PET-MAD quenched and r²SCAN relaxed. They are from PBE0 with 1/ε∞ of exact exchange, in one snapshot of PET-MAD's zero-point and 300 K vibrations. The sheet is cut from the 2H crystal, as r²SCAN+rVV10 relaxes that. Its edges are the free sheet's in HSE06, each moved as spin–orbit coupling moves r²SCAN's. The code is our DFT code, but for the crystal, the spin–orbit shifts and the glass's ε∞, which are VASP's.", "check_against_measurements": {"summary": "This method failed its check, against 20 barriers for holes by photoemission on MoS₂ and WS₂ of one or more layers. A change of insulator was 1.31 eV off (root mean square), where 0.5 was allowed and predicting no change gives 1.28. The values were 1.0 eV off, and the worst, one each of TiO₂ and ZnO, 2.5 eV. Three changes of channel on silica were 0.95 eV off, against 0.57. Six conduction edges by internal photoemission were from 0.4 eV too low to 1.4 eV too high. These figures are from before hydrogen was tethered to the anions in the melt. The channel's gap, which the barrier for electrons subtracts, is unchecked, as are the density, the permittivity and the bonds.", "properties": {}}, "caveats": ["The barriers rest on the dipoles of the film's faces, which the potential and the assumed amount of hydrogen set, and the standard errors leave that out. The potential feels no long-range field, and nothing keeps a film unpolarised. So a stack's barriers are for the film's middle, between faces whose own can differ by 2 eV. An insulator that is grown on a sheet may meet it quite differently, and its screening of the sheet's gap isn't included.", "A stack has a gap if r²SCAN gives it over 0.3 eV at its one k-point. The others are averaged in, and the mean is unsound if they are the majority.", "By our own rule, a cell is partly crystallised if its cations' strongest Bragg peak is over half a perfect crystal's. Glassy ones have 0.15 to 0.4 of it, and some lie between.", "The hybrid's gaps of these glasses can miss those of real films by about 2 eV either way. Silica's is 9.9 eV against a measured 8.9 (Afanas'ev and Stesmans, 2000).", "The quick quench leaves defects in some films, such as molecules of water, or silicon with under four anions."], "this_stack": {"electron_barrier_ev": 3.098, "hole_barrier_ev": 0.551, "r2scan_gap_at_one_k_point_ev": 1.982}, "mean_of_all_stacks": {"electron_barrier_ev": 3.158, "hole_barrier_ev": 0.491, "percent_with_a_gap": 100.0}, "partly_crystallised": false, "strongest_bragg_peak_of_the_cations": 0.401, "closest_pair_across_without_hydrogen": {"atoms": "S–O", "angstrom": 2.78}, "hydrogens_on_no_anion": 0, "oxygens_with_two_or_more_hydrogens": 0, "quench_ps": 15.0, "structure_from_learned_potential": {"lattice_angstrom": [[10.97, 0.0, 0.0], [-5.485, 9.5, 0.0], [0.0, 0.0, 23.245]], "sites_fractional": [["W", 0.1681, 0.6645, 0.0609], ["S", 0.8322, 0.3322, 0.9945], ["S", 0.8341, 0.3304, 0.1298], ["W", 0.3332, 0.9974, 0.0602], ["S", 0.9982, 0.663, 0.9965], ["S", 0.0031, 0.6669, 0.1286], ["W", 0.1654, 0.1641, 0.0588], ["S", 0.8325, 0.8293, 0.994], ["S", 0.8343, 0.8317, 0.1292], ["W", 0.3342, 0.4986, 0.0594], ["S", 0.9978, 0.1631, 0.9926], ["S", 0.0019, 0.1647, 0.1276], ["W", 0.5001, 0.8322, 0.0616], ["S", 0.166, 0.4977, 0.9928], ["S", 0.1674, 0.4948, 0.1258], ["W", 0.5013, 0.3302, 0.0603], ["S", 0.1656, 0.996, 0.9924], ["S", 0.1675, 0.0009, 0.1268], ["W", 0.6674, 0.665, 0.0621], ["S", 0.3348, 0.3313, 0.9923], ["S", 0.334, 0.3318, 0.1246], ["W", 0.8334, 0.9975, 0.0612], ["S", 0.5023, 0.6679, 0.9951], ["S", 0.4983, 0.6635, 0.1284], ["W", 0.6668, 0.1643, 0.0618], ["S", 0.3334, 0.8305, 0.9934], ["S", 0.3328, 0.832, 0.1281], ["W", 0.8335, 0.4969, 0.0633], ["S", 0.5013, 0.1637, 0.9936], ["S", 0.4977, 0.1629, 0.1283], ["W", 0.9998, 0.8321, 0.0615], ["S", 0.67, 0.4987, 0.9955], ["S", 0.6651, 0.4968, 0.1292], ["W", 0.9988, 0.3294, 0.0604], ["S", 0.6669, 0.9983, 0.9942], ["S", 0.6669, 0.9977, 0.1291], ["O", 0.8542, 0.5211, 0.779], ["Sc", 0.5443, 0.4396, 0.7379], ["O", 0.7774, 0.4734, 0.3508], ["Sc", 0.1045, 0.3289, 0.3009], ["O", 0.879, 0.6104, 0.2552], ["Sc", 0.016, 0.2248, 0.7632], ["Sc", 0.476, 0.6871, 0.7766], ["O", 0.1869, 0.5834, 0.4578], ["O", 0.8874, 0.8327, 0.5054], ["O", 0.602, 0.123, 0.5971], ["Sc", 0.4764, 0.4584, 0.5497], ["O", 0.4691, 0.3788, 0.3814], ["O", 0.2887, 0.5712, 0.6487], ["O", 0.351, 0.7518, 0.7486], ["O", 0.3378, 0.3132, 0.4916], ["O", 0.832, 0.9795, 0.4128], ["O", 0.3504, 0.2289, 0.7111], ["Sc", 0.2967, 0.3938, 0.6752], ["Sc", 0.4487, 0.9488, 0.5564], ["O", 0.3663, 0.4711, 0.7592], ["Sc", 0.7934, 0.6858, 0.3177], ["O", 0.0863, 0.9931, 0.5955], ["O", 0.8152, 0.0146, 0.6174], ["La", 0.7553, 0.2927, 0.5314], ["O", 0.8814, 0.7967, 0.6822], ["O", 0.3061, 0.3024, 0.6002], ["La", 0.1277, 0.9612, 0.6966], ["Sc", 0.4125, 0.1319, 0.7727], ["Sc", 0.7879, 0.6168, 0.5252], ["Sc", 0.1264, 0.8616, 0.5407], ["Sc", 0.0856, 0.7238, 0.2771], ["O", 0.4049, 0.5928, 0.5391], ["Sc", 0.8016, 0.0031, 0.3284], ["Sc", 0.7887, 0.8259, 0.7548], ["Sc", 0.6575, 0.4517, 0.4192], ["La", 0.6424, 0.7851, 0.4703], ["O", 0.4781, 0.3194, 0.8129], ["O", 0.4127, 0.9773, 0.3864], ["O", 0.0954, 0.7108, 0.7002], ["O", 0.9334, 0.3978, 0.6063], ["O", 0.524, 0.5245, 0.8865], ["O", 0.317, 0.5817, 0.8478], ["O", 0.2083, 0.9191, 0.2492], ["O", 0.2359, 0.7763, 0.5757], ["La", 0.3275, 0.471, 0.4234], ["Sc", 0.0648, 0.0091, 0.8339], ["La", 0.4696, 0.221, 0.6287], ["Sc", 0.4871, 0.6792, 0.3091], ["O", 0.0928, 0.2601, 0.6838], ["O", 0.9922, 0.1163, 0.2955], ["O", 0.4303, 0.7986, 0.2656], ["O", 0.2132, 0.9895, 0.7966], ["La", 0.4477, 0.0291, 0.2855], ["O", 0.1444, 0.2221, 0.8344], ["O", 0.0331, 0.6804, 0.8703], ["O", 0.7013, 0.8075, 0.3031], ["La", 0.3385, 0.1292, 0.4318], ["O", 0.6748, 0.7076, 0.575], ["O", 0.3658, 0.9906, 0.6868], ["Sc", 0.8651, 0.87, 0.5999], ["La", 0.1695, 0.5345, 0.557], ["Sc", 0.9746, 0.1678, 0.4496], ["Sc", 0.1293, 0.0349, 0.2834], ["O", 0.8339, 0.1982, 0.7108], ["O", 0.8376, 0.5004, 0.4736], ["O", 0.5939, 0.1319, 0.7807], ["O", 0.6552, 0.6239, 0.7781], ["Sc", 0.9329, 0.217, 0.6317], ["La", 0.1116, 0.6081, 0.7934], ["Sc", 0.5176, 0.6858, 0.6279], ["O", 0.5873, 0.2405, 0.4458], ["O", 0.9479, 0.6949, 0.581], ["O", 0.331, 0.0487, 0.5391], ["La", 0.6093, 0.999, 0.6981], ["O", 0.779, 0.693, 0.4026], ["Sc", 0.7741, 0.3095, 0.7643], ["O", 0.4788, 0.846, 0.6221], ["O", 0.6085, 0.7808, 0.7042], ["O", 0.9447, 0.3718, 0.2993], ["O", 0.8284, 0.2275, 0.4469], ["O", 0.9944, 0.8573, 0.3304], ["O", 0.6562, 0.3522, 0.7018], ["La", 0.8656, 0.5648, 0.6633], ["O", 0.1446, 0.8463, 0.4529], ["O", 0.0894, 0.3179, 0.3905], ["O", 0.9756, 0.3645, 0.7972], ["O", 0.1739, 0.6185, 0.2417], ["O", 0.8805, 0.8275, 0.837], ["Sc", 0.6223, 0.0862, 0.4162], ["Sc", 0.344, 0.3882, 0.8389], ["O", 0.4619, 0.7108, 0.3938], ["O", 0.1008, 0.0777, 0.4582], ["Sc", 0.7838, 0.4023, 0.2745], ["O", 0.1433, 0.6856, 0.3535], ["O", 0.5507, 0.9464, 0.4853], ["Sc", 0.2769, 0.7761, 0.4147], ["O", 0.6524, 0.4249, 0.5708], ["O", 0.2998, 0.1312, 0.3299], ["La", 0.7755, 0.5989, 0.8574], ["O", 0.2371, 0.2511, 0.2468], ["O", 0.3188, 0.4713, 0.3184], ["O", 0.5957, 0.5488, 0.4784], ["O", 0.5111, 0.5, 0.6564], ["O", 0.9766, 0.0212, 0.7591], ["O", 0.5687, 0.2757, 0.2685], ["O", 0.0376, 0.2471, 0.5361], ["O", 0.6692, 0.0761, 0.333], ["Sc", 0.427, 0.339, 0.2989], ["Sc", 0.2878, 0.7665, 0.6682], ["Sc", 0.1729, 0.1722, 0.5422], ["O", 0.5789, 0.5483, 0.2727], ["Sc", 0.9703, 0.8707, 0.4238], ["O", 0.6516, 0.8894, 0.7995], ["La", 0.9736, 0.4666, 0.3976], ["H", 0.6087, 0.5647, 0.233], ["H", 0.2491, 0.2747, 0.2064], ["H", 0.1562, 0.5903, 0.2022], ["H", 0.3324, 0.7305, 0.2508], ["H", 0.3301, 0.6179, 0.8864], ["H", 0.5153, 0.5853, 0.9141], ["H", 0.6682, 0.9391, 0.8351], ["H", 0.0837, 0.7224, 0.9051]]}, "structure_after_r2scan": {"lattice_angstrom": [[10.97, 0.0, 0.0], [-5.485, 9.5, 0.0], [0.0, 0.0, 23.245]], "sites_fractional": [["W", 0.1548, 0.6839, 0.0589], ["S", 0.8199, 0.352, 0.9921], ["S", 0.8227, 0.3487, 0.1277], ["W", 0.3208, 0.0166, 0.0585], ["S", 0.9854, 0.6837, 0.9941], ["S", 0.9918, 0.6859, 0.1283], ["W", 0.1536, 0.1835, 0.0572], ["S", 0.8212, 0.8499, 0.9923], ["S", 0.8205, 0.8507, 0.1279], ["W", 0.3215, 0.5175, 0.0564], ["S", 0.9854, 0.1817, 0.9902], ["S", 0.9893, 0.1846, 0.1259], ["W", 0.4876, 0.8511, 0.0592], ["S", 0.1531, 0.5176, 0.9897], ["S", 0.1554, 0.5144, 0.1235], ["W", 0.4886, 0.3496, 0.0581], ["S", 0.1522, 0.0144, 0.9907], ["S", 0.1557, 0.02, 0.1261], ["W", 0.6549, 0.6839, 0.0598], ["S", 0.3218, 0.3493, 0.9895], ["S", 0.3217, 0.3523, 0.1231], ["W", 0.8209, 0.0169, 0.0594], ["S", 0.4908, 0.6873, 0.9916], ["S", 0.4853, 0.6822, 0.1262], ["W", 0.6539, 0.1835, 0.0595], ["S", 0.3209, 0.85, 0.991], ["S", 0.3208, 0.8505, 0.1267], ["W", 0.8229, 0.5177, 0.0619], ["S", 0.4884, 0.1828, 0.9909], ["S", 0.486, 0.1826, 0.1265], ["W", 0.9874, 0.8506, 0.0605], ["S", 0.6595, 0.5181, 0.9935], ["S", 0.6527, 0.5156, 0.1276], ["W", 0.9875, 0.3492, 0.0576], ["S", 0.6547, 0.0178, 0.9918], ["S", 0.6538, 0.0168, 0.1272], ["O", 0.8563, 0.5152, 0.7791], ["Sc", 0.5469, 0.4324, 0.7389], ["O", 0.7828, 0.4668, 0.3512], ["Sc", 0.1093, 0.3184, 0.3031], ["O", 0.8779, 0.6007, 0.2542], ["Sc", 0.0173, 0.2191, 0.7638], ["Sc", 0.4799, 0.6824, 0.7767], ["O", 0.1904, 0.5783, 0.4576], ["O", 0.8892, 0.8253, 0.5058], ["O", 0.6073, 0.1165, 0.5983], ["Sc", 0.4816, 0.4534, 0.5507], ["O", 0.4739, 0.3717, 0.3821], ["O", 0.2946, 0.5657, 0.6493], ["O", 0.3545, 0.7459, 0.7488], ["O", 0.3408, 0.3086, 0.4927], ["O", 0.8394, 0.9727, 0.4121], ["O", 0.3531, 0.2239, 0.7133], ["Sc", 0.301, 0.3871, 0.6763], ["Sc", 0.455, 0.943, 0.5572], ["O", 0.3702, 0.4654, 0.7602], ["Sc", 0.7952, 0.6786, 0.318], ["O", 0.0898, 0.9874, 0.5963], ["O", 0.8207, 0.0082, 0.6205], ["La", 0.7613, 0.2867, 0.5319], ["O", 0.8849, 0.7904, 0.6837], ["O", 0.3114, 0.2975, 0.6012], ["La", 0.1324, 0.9553, 0.6972], ["Sc", 0.4168, 0.1259, 0.7745], ["Sc", 0.793, 0.6101, 0.5268], ["Sc", 0.1318, 0.8569, 0.5416], ["Sc", 0.0853, 0.7219, 0.2771], ["O", 0.4116, 0.589, 0.5389], ["Sc", 0.803, 0.9949, 0.3282], ["Sc", 0.7925, 0.8216, 0.7553], ["Sc", 0.6629, 0.4463, 0.42], ["La", 0.6467, 0.7781, 0.4712], ["O", 0.4813, 0.3147, 0.8152], ["O", 0.4169, 0.97, 0.3888], ["O", 0.0993, 0.7046, 0.7009], ["O", 0.9376, 0.3942, 0.6079], ["O", 0.5249, 0.5198, 0.8903], ["O", 0.3229, 0.5776, 0.8485], ["O", 0.2097, 0.9164, 0.2472], ["O", 0.2412, 0.7701, 0.5758], ["La", 0.3345, 0.4678, 0.4241], ["Sc", 0.0695, 0.0071, 0.8335], ["La", 0.4742, 0.2146, 0.6301], ["Sc", 0.4895, 0.6718, 0.308], ["O", 0.0964, 0.2572, 0.6852], ["O", 0.9937, 0.1076, 0.2949], ["O", 0.4359, 0.7941, 0.2615], ["O", 0.2176, 0.9827, 0.7991], ["La", 0.4488, 0.0206, 0.2891], ["O", 0.148, 0.2183, 0.8363], ["O", 0.0372, 0.6657, 0.8747], ["O", 0.7045, 0.8004, 0.3016], ["La", 0.3435, 0.1259, 0.434], ["O", 0.6791, 0.6986, 0.5764], ["O", 0.3711, 0.9855, 0.6882], ["Sc", 0.8692, 0.8626, 0.6013], ["La", 0.1748, 0.5286, 0.5575], ["Sc", 0.9789, 0.161, 0.4502], ["Sc", 0.1321, 0.0285, 0.2847], ["O", 0.8383, 0.1924, 0.7126], ["O", 0.8434, 0.495, 0.474], ["O", 0.5981, 0.1261, 0.7842], ["O", 0.657, 0.6193, 0.7794], ["Sc", 0.936, 0.2121, 0.6331], ["La", 0.1154, 0.6032, 0.7936], ["Sc", 0.5218, 0.6792, 0.6287], ["O", 0.5931, 0.2357, 0.4472], ["O", 0.9531, 0.6925, 0.5826], ["O", 0.3358, 0.0421, 0.5401], ["La", 0.6127, 0.9925, 0.6986], ["O", 0.782, 0.6862, 0.4027], ["Sc", 0.7766, 0.3016, 0.766], ["O", 0.4833, 0.8393, 0.6228], ["O", 0.6126, 0.7742, 0.7051], ["O", 0.9588, 0.374, 0.2959], ["O", 0.8337, 0.2213, 0.4468], ["O", 0.9977, 0.8473, 0.3295], ["O", 0.6564, 0.3414, 0.7041], ["La", 0.868, 0.557, 0.6641], ["O", 0.1461, 0.8403, 0.4535], ["O", 0.0941, 0.3106, 0.3911], ["O", 0.9795, 0.3602, 0.7988], ["O", 0.1739, 0.6294, 0.232], ["O", 0.8883, 0.8226, 0.8394], ["Sc", 0.6266, 0.0805, 0.4178], ["Sc", 0.3469, 0.3834, 0.8394], ["O", 0.4721, 0.7052, 0.3925], ["O", 0.1034, 0.0699, 0.4609], ["Sc", 0.7873, 0.394, 0.2758], ["O", 0.1462, 0.6817, 0.3527], ["O", 0.5617, 0.9442, 0.487], ["Sc", 0.2732, 0.7704, 0.416], ["O", 0.659, 0.4203, 0.5726], ["O", 0.303, 0.1237, 0.3311], ["La", 0.7781, 0.5919, 0.8557], ["O", 0.2427, 0.2422, 0.2465], ["O", 0.3226, 0.4646, 0.3177], ["O", 0.6008, 0.5414, 0.4793], ["O", 0.5159, 0.4939, 0.6579], ["O", 0.9813, 0.0159, 0.7597], ["O", 0.5719, 0.267, 0.2676], ["O", 0.0396, 0.2418, 0.5371], ["O", 0.6732, 0.0713, 0.3338], ["Sc", 0.4316, 0.3306, 0.2998], ["Sc", 0.2913, 0.7598, 0.6686], ["Sc", 0.1757, 0.1674, 0.5436], ["O", 0.5808, 0.5395, 0.2735], ["Sc", 0.9721, 0.8644, 0.4245], ["O", 0.6556, 0.8845, 0.8003], ["La", 0.9782, 0.4594, 0.3979], ["H", 0.6187, 0.5541, 0.235], ["H", 0.255, 0.2728, 0.2071], ["H", 0.1056, 0.5343, 0.2223], ["H", 0.3427, 0.731, 0.244], ["H", 0.3284, 0.614, 0.8867], ["H", 0.5183, 0.5985, 0.9048], ["H", 0.6677, 0.94, 0.8341], ["H", 0.0954, 0.7576, 0.8911]]}, "definitions": "The barrier for holes is the channel's valence edge less the insulator's, and that for electrons is the insulator's conduction edge less the channel's. By our own rule, the glass's valence edge passes over one filled level for every 20 anions, which in oxides usually puts it 0.2 to 0.7 eV under the highest, and with nitrogen can put it further. Its conduction edge passes over up to as many empty levels that are spread over fewer than ten atoms.", "run_times": ["r²SCAN and HSE06 on the channel in our DFT code, 2 runs (3 to 12 atoms): 22 to 28 s each on 16 vCPUs (AMD EPYC, Intel Xeon).", "melt, quench and vibrations of the glass with PET-MAD, 6 runs (100 atoms): 1,862 to 2,457 s each on 4 vCPUs (AMD EPYC).", "r²SCAN relaxation of the glass in our DFT code, 6 runs (100 atoms): 125 to 607 s each on 16 vCPUs (AMD EPYC, Intel Xeon).", "levels of the glass in our DFT code, once with HSE06 and twice with dielectric-dependent PBE0, 6 runs (100 atoms): 281 to 528 s each on 16 vCPUs (AMD EPYC).", "melt and quench of the film with PET-MAD, 16 runs (122 atoms): 1,379 to 2,052 s each on 4 vCPUs (AMD EPYC, Intel Xeon).", "relaxation of the sheet on the film with PET-MAD and D3, 16 runs (158 atoms): 393 to 631 s each on 4 vCPUs (AMD EPYC).", "r²SCAN+rVV10 relaxation of the stack in our DFT code, 16 runs (158 atoms): 63 to 123 s each on 16 vCPUs (AMD EPYC, Intel Xeon)."]}